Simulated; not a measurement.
{"formula": "EuCu2Ge2", "space_group": "I4/mmm", "property": "electric field gradients and quadrupole couplings", "method": {"name": "r²SCAN", "program": "dft", "known_error": "In our tests on 74 crystals, none a known magnet or with a U, 83 quadrupole couplings lay typically 10% from the measured ones, but small ones can be far off, and in four salts with nearly degenerate d orbitals Fe's Mössbauer splittings were mostly 1.6 to 3 times too large."}, "notes": ["The gradients are for atoms at rest. Vzz is the tensor's principal value of largest size. A coupling is the size of eQVzz/h, for the isotope's tabulated quadrupole moment Q (Stone, IAEA, INDC(NDS)-0833, 2021).", "Spin–orbit coupling is left out, which can move the gradients at and beside Eu. In our tests it moved some heavy elements' by next to nothing, and Bi's in Bi₂Se₃ by over half.", "We haven't compared a gradient at Eu with measurement, so the known error doesn't cover it.", "The gradients are those of the magnetic state, whose order, uneven filling of the orbitals or slight distortion can give a site a gradient or an asymmetry that the structure's symmetry forbids. Where it makes a site's atoms differ, the largest is given. An NQR line leaves out the hyperfine field of that order, which would split it.", "The remaining notes are on the crystal's structure and ground state.", "r²SCAN puts Eu's filled 4f levels too high, which narrows the gap of a compound of divalent Eu or closes it, and its volume can be 5% too small. It also binds trivalent Eu too weakly, by about 0.6 eV for each Eu atom beyond its usual error, in our test against measurement.", "r²SCAN can choose the wrong magnetic order in a metal."], "caution": "Some of these results are doubtful; see the notes after them.", "values": {"sites": {"Eu": {"Vzz_1e21_V_per_m2": 2.54, "asymmetry": 0.22, "isotope": "151Eu", "quadrupole_coupling_size_MHz": 55.4, "highest_NQR_line_MHz": 16.5}, "Cu": {"Vzz_1e21_V_per_m2": -0.51, "asymmetry": 0.03, "Vzz_axis": "along c", "isotope": "63Cu", "quadrupole_coupling_size_MHz": 2.73, "highest_NQR_line_MHz": 1.36}, "Ge": {"Vzz_1e21_V_per_m2": 7.19, "asymmetry": 0.0, "isotope": "73Ge", "quadrupole_coupling_size_MHz": 34.1, "highest_NQR_line_MHz": 5.68}}}, "structure": {"cell": {"a": 4.171, "c": 10.149}, "sites": [["Eu", "2a", 0, 0, 0], ["Cu", "4d", 0, 0.5, 0.25], ["Ge", "4e", 0, 0, 0.3758]], "relaxed_in": "r²SCAN", "starting_structure": "a calculated one from the Materials Project"}, "ground_state": {"method": "r²SCAN", "program": "dft", "energy_above_hull_meV_per_atom": 0, "magnetic_order": "antiferromagnetic"}, "notes_on_the_results": {"notes": ["By Löwdin's projections, Cu's d orbitals hold 9.70 electrons, and dxy + dx²−y² − (dxz + dyz)/2 − dz² is +0.01, with z along the axis of Vzz. These counts move charge from anions to cations, so they compare only between sites with like neighbours, and to about 0.03 electron. A positive imbalance makes Vzz more positive, but uneven p orbitals, which aren't counted, often outweigh it.", "At Eu and Ge, a coarser mesh of k-points may change the gradient by up to a quarter, or by 0.04 × 10²¹ V/m² where it is small."]}, "run_times": {"this_property": ["r²SCAN single point with electric field gradients, 2 runs (10 atoms, spin-polarised): 1.9 min (1,152 k-points) and 5.3 min (2,304 k-points) on 16 vCPUs (AMD EPYC).", "r²SCAN single point (10 atoms, 576 k-points, spin-polarised): 73 s on 16 vCPUs (AMD EPYC).", "Together these used 2.2 vCPU-hours."]}}